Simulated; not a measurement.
{"formula": "Cs2YbMgAs2", "space_group": "P-4m2", "property": "Bader charges", "method": {"name": "r²SCAN+rVV10, with Bader's analysis of the density", "program": "our DFT code", "known_error": "In our tests on over 100 crystals, our DFT code's and VASP's mean charges of an element differed by 0.01 e in the median, and by about 0.3 e at most, in perchlorates, where our DFT code's match a calculation with all the electrons."}, "notes": ["A Bader charge is not an oxidation state: in a salt it's usually smaller, and in an alloy it also counts how the atoms share the space.", "Our own script averages the atoms' charges, and gives any maximum of the density on a bond between two like atoms of a non-metal or metalloid to those atoms.", "The values leave out spin–orbit coupling.", "The remaining notes are on the crystal's structure and ground state.", "r²SCAN binds trivalent Yb too weakly, by about 0.6 eV for each Yb atom beyond its usual error, and divalent YbCl₂ by 0.4, in our tests against measurement.", "r²SCAN puts ytterbium's filled 4f states too high, so the real gap may be much wider than r²SCAN's."], "values": {"mean_charges_e": {"Cs": 0.66, "Yb": 1.32, "Mg": 1.52, "As": -2.08}, "mean_basin_volumes_Å3": {"Cs": 39.4, "Yb": 18.4, "Mg": 8.2, "As": 45.5}}, "structure": {"cell": {"a": 4.831, "c": 8.41}, "sites": [["Cs", "2g", 0, 0.5, 0.3674], ["Yb", "1a", 0, 0, 0], ["Mg", "1b", 0.5, 0.5, 0], ["As", "2g", 0, 0.5, 0.8248]], "relaxed_in": "r²SCAN+rVV10", "starting_structure": "a calculated one from the Open Quantum Materials Database"}, "ground_state": {"method": "r²SCAN+rVV10", "program": "our DFT code", "energy_above_hull_meV_per_atom": 0, "magnetic_order": "none"}, "notes_on_the_results": {"notes": ["The remaining notes are on the crystal's structure and ground state.", "Spin–orbit coupling takes the ground state's density of states at the Fermi level from 0.00 to 5.84 per eV per atom."]}, "run_times": {"this_property": ["Our DFT code, r²SCAN+rVV10 single point with Bader charges (6 atoms, 432 k-points): 17 s on 4 vCPUs (AMD EPYC)."]}}